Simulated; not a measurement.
{"formula": "NaAg2LuF8", "space_group": "I422", "property": "electric field gradients and quadrupole couplings", "method": {"name": "r²SCAN", "program": "dft", "known_error": "In our tests on 74 crystals, none a known magnet or with a U, 83 quadrupole couplings lay typically 10% from the measured ones, but small ones can be far off, and in four salts with nearly degenerate d orbitals Fe's Mössbauer splittings were mostly 1.6 to 3 times too large."}, "notes": ["The gradients are for atoms at rest. Vzz is the tensor's principal value of largest size. A coupling is the size of eQVzz/h, for the isotope's tabulated quadrupole moment Q (Stone, IAEA, INDC(NDS)-0833, 2021).", "Spin–orbit coupling is left out, which can move the gradients at and beside Lu. In our tests it moved some heavy elements' by next to nothing, and Bi's in Bi₂Se₃ by over half.", "The gradients are those of the magnetic state, whose order, uneven filling of the orbitals or slight distortion can give a site a gradient or an asymmetry that the structure's symmetry forbids. Where it makes a site's atoms differ, the largest is given. An NQR line leaves out the hyperfine field of that order, which would split it.", "The remaining notes are on the crystal's structure and ground state.", "r²SCAN can choose the wrong magnetic order, or give one to a crystal that really has none."], "caution": "The crystal's structure or ground state is in some doubt; see the notes after the results.", "values": {"sites": {"Na": {"Vzz_1e21_V_per_m2": 0.52, "asymmetry": 0.0, "Vzz_axis": "along c", "isotope": "23Na", "quadrupole_coupling_size_MHz": 1.31, "highest_NQR_line_MHz": 0.657}, "Ag": {"Vzz_1e21_V_per_m2": -12.4, "asymmetry": 0.01}, "Lu": {"Vzz_1e21_V_per_m2": 6.85, "asymmetry": 0.0, "isotope": "175Lu", "quadrupole_coupling_size_MHz": 578, "highest_NQR_line_MHz": 124}, "F": {"Vzz_1e21_V_per_m2": 8.97, "asymmetry": 0.29}}}, "structure": {"cell": {"a": 5.436, "c": 10.759}, "sites": [["Na", "2a", 0, 0, 0], ["Ag", "4d", 0, 0.5, 0.25], ["Lu", "2b", 0, 0, 0.5], ["F", "16k", 0.1832, 0.2908, 0.6147]], "relaxed_in": "r²SCAN", "starting_structure": "a calculated one, made by putting other elements into a structure from the Materials Project or the Crystallography Open Database and relaxing it with the learned potential PET-OMat"}, "ground_state": {"method": "r²SCAN", "program": "dft", "energy_above_hull_meV_per_atom": 1, "magnetic_order": "antiferromagnetic"}, "notes_on_the_results": {"notes": ["The remaining notes are on the crystal's structure and ground state.", "Without a U, the gap in r²SCAN of a compound with moments on an open d shell can be several times too narrow."]}, "run_times": {"this_property": ["r²SCAN single point with electric field gradients (24 atoms, 128 k-points, spin-polarised): 26 s on 16 vCPUs (Intel Xeon)."]}}